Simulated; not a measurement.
{"formula": "Hf6CoRu5", "space_group": "Immm", "property": "magnetic ground state among collinear orders", "method": {"name": "r²SCAN", "program": "dft", "known_error": "On metals of V to Ni other than oxides and halides in our tests, it told rightly whether a magnet has a net moment or is an antiferromagnet in 82 of 96, made strong magnets' net moments 14% too large on average, and gave moments to 13 of 22 that have no magnetic order. Its competing phases and elements may have used any of our builds. Put on one zero, their energies agreed within 0.13 meV per atom in nine of ten, but about one magnetic run in fifty ended in another state."}, "notes": ["The moments are spins alone, and a site's is that within a sphere whose radius is about 0.4 of its atom's shortest bond.", "A label such as Ru2 counts that element's sites, in the structure's order.", "The values with spin–orbit coupling rest on a further run, with no atom moved and the spins started along c. All the others leave it out.", "r²SCAN puts the magnetic metals Cr, Fe and Co too low in energy beside many of their compounds, so one that has been made can seem unstable, most of all where that element is among its competing phases.", "Plain r²SCAN's moments in the antiferromagnetic metals that we tested were about right where the measured ones are large, but 1 to 2 μB too high where those are about 2 μB or less. Plain r²SCAN also gives moments, small or large, to many metals that have no magnetic order."], "caution": "Some of these results are doubtful; see the notes after them.", "structure": {"cell": {"a": 4.563, "b": 6.433, "c": 13.696}, "sites": [["Hf", "4g", 0, 0.2478, 0], ["Hf", "8l", 0, 0.2513, 0.3342], ["Co", "2b", 0, 0.5, 0.5], ["Ru", "2c", 0.5, 0.5, 0], ["Ru", "4i", 0, 0, 0.1667], ["Ru", "4j", 0.5, 0, 0.3336]], "relaxed_in": "r²SCAN", "starting_structure": "a calculated one from the Alexandria database"}, "values": {"magnetic_order": "antiferromagnetic", "kind_of_order_is_decided_in_this_method": false, "net_moment_μB_per_formula_unit": 0.0, "site_moments_μB": {"Co": [1.52, -1.52], "Ru2": [0.11, -0.11], "Ru3": [0.08, -0.08]}, "with_spin_orbit": {"sizes_of_spin_moments_μB": {"Co": 1.52}}, "without_it_on_the_same_k_points": {"sizes_of_spin_moments_μB": {"Co": 1.52}}, "list_of_orders": [{"order": "parallel spins", "energy_meV_per_magnetic_atom": 0}, {"order": "the ground state's order (spins opposed in none of the Co–Co pairs at 4.56 Å, none at 6.43 Å and all at 7.90 Å)", "energy_meV_per_magnetic_atom": 1.8}, {"order": "spins opposed in half of the Co–Co pairs at 4.56 Å, none at 6.43 Å and 1/4 at 7.90 Å", "energy_meV_per_magnetic_atom": 7.5}, {"order": "spins opposed in all of the Co–Co pairs at 4.56 Å, none at 6.43 Å and half at 7.90 Å", "energy_meV_per_magnetic_atom": 15.8}]}, "ground_state": {"method": "r²SCAN", "program": "dft", "energy_above_hull_meV_per_atom": 19}, "notes_on_the_results": {"notes": ["By their coarse meshes of k-points, the list's energies can be several meV off.", "The magnetic order is undecided, since the lowest states are too close to rank with confidence. One of them has a net moment of 1.3 μB per formula unit, and the values are for another. Spins are parallel out to 7.89 Å, and opposed in all of the Co–Co pairs at 7.90 Å and in none at 9.13 Å. The spins form alternating (001) layers, 6.8 Å apart.", "This is the lowest state found from seven collinear starts. The list's distances and energies, per Co, are from rougher runs with fewer k-points, on the structure relaxed from parallel spins. With the two compared states relaxed and with the full k-points, this state lies 1.3 meV per Co below parallel spins. The list leaves out further states, from +49 up."]}}